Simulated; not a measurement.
{"formula": "Ca4SbPO", "space_group": "I4mm", "property": "second-order optical susceptibility", "method": {"name": "r²SCAN perturbation theory to third order, for the electrons at low frequency with the ions held", "program": "The DFT code, with our own scripts for the figures over directions", "known_error": "In our tests on 17 crystals with gaps over 1.5 eV in r²SCAN, a main entry was typically 15% from the one measured with infrared light and at worst 3 times it, in NaNO₂, and small entries were far rougher."}, "notes": ["The response has local fields but no excitons, and keeps r²SCAN's own gap, which is about 1.5 eV on its k-mesh, though a mesh can miss the band edges.", "d is half of χ⁽²⁾, in Voigt's notation with x, y and z along a, b and c. Symmetry, and Kleinman's at low frequency, gives the entries that aren't listed, and all change sign in the inverted crystal.", "A powder's d is Kurtz and Perry's root mean square over orientations, which ignores phase matching. The largest d is a size, without its sign.", "Miller's ratio is the powder's d over the cube of the mean linear susceptibility.", "The values leave out spin–orbit coupling.", "The remaining notes are on the crystal's structure and ground state.", "The gap in r²SCAN is typically 20 to 30% too narrow, by our tests.", "With spin–orbit coupling a gap in r²SCAN is usually too narrow, so it needn't be nearer the real one than the gap without."], "structure": {"cell": {"a": 4.565, "c": 16.026}, "sites": [["Ca", "2a", 0, 0, 0], ["Ca", "2a", 0, 0, 0.3506], ["Ca", "4b", 0, 0.5, 0.1572], ["Sb", "2a", 0, 0, 0.8033], ["P", "2a", 0, 0, 0.5309], ["O", "2a", 0, 0, 0.1444]], "relaxed_in": "r²SCAN", "starting_structure": "a calculated one from the Open Quantum Materials Database"}, "values": {"powder_d_pm_per_V": 2.23, "largest_d_with_pump_and_harmonic_polarised_alike_pm_per_V": 4.74, "light_polarised_for_that_d": "along c", "d_pm_per_V": {"d33": 4.74, "d31": -1.76}, "refractive_indices_for_light_polarised": {"across c": 2.673, "along c": 2.598}, "miller_ratio_pm_per_V": 0.01}, "ground_state": {"method": "r²SCAN", "program": "dft", "energy_above_hull_meV_per_atom": 5, "magnetic_order": "none"}, "run_times": {"this_property": ["r²SCAN DFPT Raman tensors and χ⁽²⁾ with their ground state (7 atoms, 5×5×5 k-mesh, 13×13×13 k-mesh for the density and further k-points of its own for the field's response): 6.8 min on 16 vCPUs (Intel Xeon)."]}}